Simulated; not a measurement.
{"kind": "a ferroelectric domain wall's energy and its barrier to moving", "material": "ZrO₂", "phase": "the polar orthorhombic phase (Pca2₁), with its long axis a, its polar and spacer layers of oxygen stacked along b, and its polar axis c. Its non-polar parent is taken as the cubic fluorite", "condition": "a bulk crystal strained across its polar axis, by −1% in both directions, with c relaxed, as in a film", "wall": "180° wall on (100), with the tetragonal pattern kept and the polar layers shifted by half a cell", "domains": "B is A under the operation (a,−b,−c) about a cation's site of the cubic fluorite. The tetragonal pattern is the oxygen columns' alternating shift along a.", "route": "As the wall moves, each oxygen stays within its own tetrahedron of cations.", "method": "Plane-wave PAW DFT at 0 K, with no applied field and no zero-point energy, in our DFT code, whose builds are named with the runs below. The main method is r²SCAN+rVV10, on whose forces the structures were relaxed. The periodic cell has 120 sites and two walls, and is 52 Å long. Its first two vectors are the single domain's, and its third was free, under that domain's own stress, so that the energies are enthalpies. The two domains were joined at a plane and relaxed, from 1 start. The learned potential PET-MAD then relaxed 15 shaken or shifted copies of one wall, and DFT tried 1 of the other forms that it found. The step is a climbing elastic band of 7 images, on which one wall moves by 2.61 Å to its next like place, everywhere at once. PET-MAD relaxed 4 starting paths, and DFT 1 of them, with steps that the potential proposed. For those starts and steps, a rough term for long-range electric fields was added to the potential. All that was done again in r²SCAN and PBEsol, each from its own relaxed crystal. The values in LDA and HSE06 are single points on the main method's structures, stretched to each one's own lattice, which tend to agree better than separate relaxations would. Our DFT code's energies are on a 4×4×1 k-mesh through Γ, where the relaxations had it shifted, at a cutoff of 540 eV (510 in HSE06). Its search for lower electronic states was on for each of those points, which were closed shells, without spin. A real wall moves far more easily, by small nuclei and with the help of heat.", "numerical_checks": "In a few early wurtzites and PbTiO₃, VASP's wall energies and barriers on the same structures lay within 3% of these. In 19 walls a search three times as wide changed no energy by over 0.1%, and lowered no barrier by over 3.4 mJ/m² (7%). In short cells of 17 wurtzites and PbTiO₃ the RPA's wall energies lay 3 to 14% over r²SCAN's, and its barriers within 9%. In AgI, CuI and CuBr its energies were 25 to 290% higher, and its barriers up to 41%. In nine fluorites its energies lay within 3%, but for the Pbca wall's, which were about 10 mJ/m² (35 to 71%) lower, and its barriers were up to 54% higher. In longer cells GaN's values moved by under 1%, and the energy and barrier of PbTiO₃'s 90° wall by 1.5 and 11%.", "series": ["The 180° wall on (100), with the tetragonal pattern kept and the polar layers shifted by half a cell, moving so that each oxygen stays within its own tetrahedron of cations, in bulk ZrO₂ that is strained across its polar axis, changing the biaxial strain"], "lab_check": "No measured wall energy, barrier or binding energy was found for HfO₂ or ZrO₂, so these values are unchecked. Of the first twelve 180° walls calculated in Hf₀.₅Zr₀.₅O₂, the main method's lowest is the one that is locally Pbca, which is the one that has been imaged (PMC8814215). That is a weak test, since earlier calculations agree. A preprint's line scans find more La at two of HfO₂'s walls than in the domains (arXiv:2603.15041), and our mark, set beforehand, was that La paired with a vacancy binds by over 0.05 eV at more than half of the walls. It does so at four of the six that were calculated, one of them by only 0.07 eV, and the other two give no binding, since the vacancy hops. That too is weak, as it tests only a sign, and our rule for telling a hop was settled after those runs.", "doubts": ["Some of these results are doubtful; see the notes after them."], "wall_energy_mJ_per_m2": {"r²SCAN+rVV10": 404.8, "r²SCAN": 384.7, "PBEsol": 377.6, "LDA": 363.5, "HSE06": 369.7}, "barrier_to_one_step_mJ_per_m2": {"r²SCAN+rVV10": 3.7, "r²SCAN": 4.1, "PBEsol": 3.7, "LDA": 13.2}, "frame": "The wall lies in the xy plane, with the domain A above it and B below, and a step moves it upwards, so that B grows. From the non-polar parent, A's cations are shifted against its anions towards +x, and B's towards −x, and at a 90° wall both towards +z as well. A row is a line of atoms along x.", "in_r²SCAN+rVV10": {"single_domain": {"lattice_Å": {"a": 5.219, "b": 5.01, "c": 5.116}, "tensile_stress_GPa": {"a": -4.8, "b": -4.7, "c": 0.0}, "change_of_polarisation_as_the_wall_passes_by_Berry_phases_µC_per_cm2": 114.3}, "expansion_across_the_wall_pm": -4, "offset_of_A's_cation_lattice_from_B's_along_x_and_y_pm": [-4, 0], "rows_across_the_wall": {"columns": "element, height above the wall (Å), shift along x (Å) from the middle of its four cations in the cubic parent", "rows": ["O -6.5 0.026", "O -6.5 0.489", "O -3.9 0.019", "O -3.9 0.348", "O -1.3 0.010", "O -1.3 0.048", "O 1.3 -0.055", "O 1.3 -0.008", "O 4.0 -0.356", "O 4.0 -0.020", "O 6.6 -0.491", "O 6.6 -0.025"]}, "bonds_and_charges": {"about": "An ion's neighbours are the counter-ions within 1.27 times the mean of its three shortest bonds.", "in_a_domain": {"Zr": {"ions_by_number_of_neighbours": {"7": 4}, "shortest_mean_longest_bond_Å": [2.027, 2.151, 2.238], "least_and_most_Bader_charge": [2.69, 2.69]}, "O": {"least_and_most_Bader_charge": [-1.35, -1.34]}}, "within_2.9_Å_of_the_wall": {"Zr": {"ions_by_number_of_neighbours": {"7": 2, "8": 4}, "shortest_mean_longest_bond_Å": [2.026, 2.198, 2.473], "least_and_most_Bader_charge": [2.69, 2.7]}, "O": {"least_and_most_Bader_charge": [-1.36, -1.33]}}, "the_same_at_the_top_of_the_step": {"O": {"least_and_most_Bader_charge": [-1.36, -1.33]}, "Zr": {"ions_by_number_of_neighbours": {"7": 2, "8": 2}, "shortest_mean_longest_bond_Å": [2.032, 2.193, 2.387], "least_and_most_Bader_charge": [2.69, 2.7]}}}, "step": {"wall's_area_in_the_cell_Å2": 25.6, "images'_energies_meV": [0, 1, 4, 4, 6, 4, 2, 1, -2], "share_of_the_step's_dipole_by_formal_charges": [0.0, 0.12, 0.25, 0.4, 0.5, 0.57, 0.73, 0.78, 1.0], "furthest_move": "O, by 0.39 Å", "order": "The cell's 2 moving rows go together.", "field_that_would_tilt_every_image_below_the_start_to_first_order_MV_per_cm": 0.31}}, "in_r²SCAN": {"lattice_Å": {"a": 5.233, "b": 5.021, "c": 5.13}, "tensile_stress_GPa": {"a": -4.6, "b": -4.6, "c": 0.0}, "change_of_polarisation_as_the_wall_passes_by_Berry_phases_µC_per_cm2": 110.6}, "in_PBEsol": {"lattice_Å": {"a": 5.204, "b": 5.0, "c": 5.105}, "tensile_stress_GPa": {"a": -4.7, "b": -4.5, "c": 0.0}, "change_of_polarisation_as_the_wall_passes_by_Berry_phases_µC_per_cm2": 115.4}, "band_edges": {"about": "On the k-mesh, with the potentials lined up in the middles of the domains.", "r²SCAN+rVV10": {"gap_of_a_single_domain_eV": 4.391, "gap_of_the_cell_with_walls_eV": 4.432, "shifts_of_its_valence_and_conduction_edges_eV": [0.02, 0.06]}, "HSE06": {"gap_of_a_single_domain_eV": 5.517, "gap_of_the_cell_with_walls_eV": 5.575, "shifts_of_its_valence_and_conduction_edges_eV": [0.02, 0.08]}}, "structure_in_r²SCAN+rVV10": {"about": "The atoms within 5.5 Å of the plane where the domains were joined, in Å.", "cell": [[5.116, 0.0, 0.0], [0.0, 5.01, 0.0], [0.0, -0.001, 52.103]], "atoms": ["Zr -0.006 0.069 -5.051", "Zr 2.571 2.433 -5.314", "O 1.645 3.953 -4.321", "O 4.168 4.000 -3.460", "O 1.303 1.369 -3.693", "O 3.852 1.392 -4.048", "Zr -0.021 2.469 -2.511", "Zr 2.574 0.018 -2.633", "O 1.341 3.738 -1.585", "O 3.866 3.699 -1.014", "O 1.284 1.226 -1.059", "O 3.847 1.219 -1.500", "Zr -0.006 -0.019 0.000", "Zr 2.561 2.487 0.000", "O 1.273 3.731 1.060", "O 3.828 3.722 1.498", "O 1.208 1.230 1.587", "O 3.799 1.190 1.011", "Zr -0.017 2.526 2.635", "Zr 2.579 -0.035 2.507", "O 1.253 3.879 3.694", "O 3.820 3.902 4.047", "O 0.904 1.455 4.326", "O 3.497 1.502 3.456", "Zr -0.014 -0.070 5.315", "Zr 2.562 2.577 5.050"]}, "notes_on_the_results": {"doubts": ["So flat a band is near the limit of its relaxation. "]}, "run_times": ["r²SCAN+rVV10 relaxation of the unit cell in our DFT code, with starts or steps proposed by the learned potential PET-MAD, and its Berry phases, 2 runs (12 atoms): 42 to 53 s each on 8 vCPUs (AMD EPYC).", "r²SCAN+rVV10 relaxations and elastic bands of a clean wall in our DFT code, with starts or steps proposed by the learned potential PET-MAD and a rough term for long-range fields (120 atoms): 1,361 s on 16 vCPUs (AMD EPYC).", "r²SCAN+rVV10 single points in our DFT code, with a search for lower electronic states (120 atoms): 386 s on 16 vCPUs (AMD EPYC).", "LDA relaxation of the unit cell in our DFT code, with starts or steps proposed by the learned potential PET-MAD, and its Berry phases, 2 runs (12 atoms): 42 to 62 s each on 8 vCPUs (AMD EPYC).", "LDA single points in our DFT code, with a search for lower electronic states (120 atoms): 154 s on 16 vCPUs (AMD EPYC).", "HSE06 relaxation of the unit cell in our DFT code, with starts or steps proposed by the learned potential PET-MAD, 2 runs (12 atoms): 51 to 150 s each on 8 vCPUs (AMD EPYC).", "HSE06 single points in our DFT code, with a search for lower electronic states (120 atoms): 82 s on one H200.", "r²SCAN relaxation of the unit cell in our DFT code, with starts or steps proposed by the learned potential PET-MAD, and its Berry phases, 2 runs (12 atoms): 49 to 102 s each on 8 vCPUs (AMD EPYC).", "r²SCAN relaxations and elastic bands of a clean wall in our DFT code, with starts or steps proposed by the learned potential PET-MAD and a rough term for long-range fields (120 atoms): 2,010 s on 16 vCPUs (AMD EPYC).", "r²SCAN single points in our DFT code, with a search for lower electronic states (120 atoms): 629 s on 16 vCPUs (AMD EPYC).", "PBEsol relaxation of the unit cell in our DFT code, with starts or steps proposed by the learned potential PET-MAD, and its Berry phases, 2 runs (12 atoms): 51 to 80 s each on 8 vCPUs (AMD EPYC).", "PBEsol relaxations and elastic bands of a clean wall in our DFT code, with starts or steps proposed by the learned potential PET-MAD and a rough term for long-range fields (120 atoms): 4,984 s on 16 vCPUs (Intel Xeon).", "PBEsol single points in our DFT code, with a search for lower electronic states (120 atoms): 103 s on 16 vCPUs (AMD EPYC)."]}